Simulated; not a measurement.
{"formula": "Ba(N3)Cl", "space_group": "P2_1/m", "property": "Seebeck coefficient against doping and temperature", "of": {"carriers": "holes"}, "method": {"name": "Boltzmann equation at a constant relaxation time, on r²SCAN's bands with spin–orbit coupling", "program": "The DFT code and BoltzTraP2 26.3.1", "known_error": "In our only tests with gaps over 1 eV in r²SCAN, on three oxides and TiCoSb, whose gaps reach 2.2 eV, it fell short of all 14 measured coefficients, typically by a third."}, "notes": ["BoltzTraP2 interpolated the bands from 161 k-points that symmetry leaves distinct, and misses further points near the edges by about 1 meV.", "Each mass is that of one parabolic band with as many holes and the same conductivity or Seebeck coefficient.", "The values without an axis are for grains of all orientations side by side. In so low a symmetry the axes are the conductivity's principal ones, which are found anew at each doping and temperature.", "While one sign of carrier conducts, the coefficient depends on how the relaxation time changes with energy, and not on its length. The second set of values has scattering in proportion to the density of states, which in doped crystals missed measurements by more, nearly always falling short, and sometimes had the wrong sign.", "Doping only moves the Fermi level in the static crystal's bands, which is crude at 10²¹ per cm³. Phonon drag and polarons are left out, and whether the crystal can be so doped or so heated isn't calculated.", "The remaining notes are on the crystal's structure and ground state.", "r²SCAN makes azides too stable beside N₂. So an azide can seem stable though the real one would release energy by giving off N₂.", "The gap in r²SCAN is typically 20 to 30% too narrow, by our tests."], "caution": "Some of these results are doubtful; see the notes after them.", "values": {"net_doping_per_cm3": [1e+18, 1e+19, 1e+20, 1e+21], "seebeck_coefficient_microvolt_per_K": {"300 K": [787, 588, 391, 197], "600 K": [838, 639, 441, 241], "900 K": [858, 659, 461, 261]}, "seebeck_coefficient_with_scattering_by_density_of_states_microvolt_per_K": {"300 K": [748, 550, 353, 168], "600 K": [826, 628, 429, 234], "900 K": [867, 669, 471, 274]}, "seebeck_coefficient_by_axis_microvolt_per_K": {"best conducting": {"300 K": [786, 588, 390, 196], "600 K": [837, 638, 440, 240], "900 K": [856, 657, 459, 259]}, "second": {"300 K": [820, 622, 423, 222], "600 K": [849, 651, 452, 250], "900 K": [865, 666, 468, 267]}, "third": {"300 K": [732, 534, 336, 140], "600 K": [812, 614, 416, 222], "900 K": [850, 652, 454, 257]}}, "conductivity_over_relaxation_time_1e18_per_ohm_m_s": {"300 K": [0.0034, 0.034, 0.34, 3.3], "600 K": [0.0028, 0.028, 0.28, 2.7], "900 K": [0.0022, 0.022, 0.22, 2.1]}, "conductivity_over_relaxation_time_by_axis_1e18_per_ohm_m_s": {"best conducting": {"300 K": [0.0068, 0.068, 0.68, 6.7], "600 K": [0.0055, 0.055, 0.55, 5.3], "900 K": [0.0044, 0.044, 0.43, 4.2]}, "second": {"300 K": [0.0022, 0.022, 0.22, 2.4], "600 K": [0.0021, 0.021, 0.21, 2.1], "900 K": [0.0018, 0.018, 0.17, 1.7]}, "third": {"300 K": [0.0012, 0.012, 0.12, 0.94], "600 K": [0.0007, 0.007, 0.069, 0.63], "900 K": [0.00052, 0.0052, 0.051, 0.49]}}, "fermi_level_below_the_valence_band_top_eV": {"300 K": [-0.18, -0.12, -0.06, 0.01], "600 K": [-0.4, -0.28, -0.16, -0.04], "900 K": [-0.65, -0.47, -0.29, -0.1]}, "conductivity_mass_in_electron_masses": {"300 K": [8.3, 8.3, 8.3, 8.5], "600 K": [10, 10, 10, 11], "900 K": [13, 13, 13, 13]}, "seebeck_mass_in_electron_masses": {"300 K": [9.7, 9.7, 9.7, 9.4], "600 K": [7.2, 7.2, 7.2, 6.8], "900 K": [5.6, 5.6, 5.6, 5.3]}, "highest_power_factor_over_relaxation_time_1e10_W_per_m_K2_s": {"300 K": 13, "600 K": 16, "900 K": 14}, "doping_at_that_power_factor_per_cm3": {"300 K": 1e+21, "600 K": 1e+21, "900 K": 1e+21}, "seebeck_coefficient_at_that_power_factor_microvolt_per_K": {"300 K": 197, "600 K": 241, "900 K": 261}, "gap_of_these_bands_eV": 4.52}, "structure": {"cell": {"a": 5.6, "b": 4.519, "c": 7.838, "beta": 101.45}, "sites": [["Ba", "2e", 0.1842, 0.25, 0.2625], ["N", "2e", 0.1388, 0.25, 0.8788], ["N", "2e", 0.3457, 0.25, 0.8669], ["N", "2e", 0.5507, 0.25, 0.8572], ["Cl", "2e", 0.7373, 0.25, 0.4467]], "relaxed_in": "r²SCAN", "starting_structure": "a calculated one from the Materials Project"}, "ground_state": {"method": "r²SCAN", "program": "dft", "energy_above_hull_meV_per_atom": 20, "magnetic_order": "none"}, "notes_on_the_results": {"notes": ["The holes are so heavy that they may hop rather than move in bands, which the calculation assumes.", "The bands have a gap of 4.52 eV, against a gap of 4.53 eV without spin–orbit coupling.", "Within 0.3 eV of their top, the valence bands have maxima at the zone-boundary point k = (0.5, 0, 0) (one valley), at the zone-boundary point k = (0.5, 0, 0) (one valley, 0.05 eV lower) and at the zone-boundary point k = (0.5, 0.5, 0) (one valley, 0.12 eV lower). Here k is in the reciprocal axes of the conventional cell. Valleys with a barrier of under 15 meV between them count as one.", "The highest power factor is sought among the dopings of 10¹⁷ to 10²¹ per cm³ that give the coefficient the carriers' own sign, and leave the Fermi level within 0.5 eV of the gap. At 300, 600 and 900 K it is still rising at one of those limits."]}, "run_times": {"this_property": ["r²SCAN+SOC single point with band energies, 2 runs (10 atoms, 48 k-points): 14 s (bands at 138 k-points) and 15 s (bands at 63 k-points) on 16 vCPUs.", "BoltzTraP2, band interpolation and Boltzmann transport (10 atoms, 10 bands, 161 irreducible k-points): 5 s on 4 vCPUs (AMD EPYC).", "BoltzTraP2, band interpolation and search for valleys (10 atoms, 10 bands, 161 irreducible k-points): 3 s on 4 vCPUs (AMD EPYC).", "Together these used 8.3 vCPU-minutes."]}}